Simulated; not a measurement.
{"formula": "C8H7N3S2", "space_group": "P2_12_12_1", "property": "Bader charges", "method": {"name": "r²SCAN+rVV10, with Bader's analysis of the density", "program": "our DFT code", "known_error": "In our tests on over 100 crystals, our DFT code's and VASP's mean charges of an element differed by 0.01 e in the median, and by about 0.3 e at most, in perchlorates, where our DFT code's match a calculation with all the electrons."}, "notes": ["Sites are numbered by element in the order of the structure's list, and are given only where an element's atoms differ by 0.05 e or more.", "A Bader charge is not an oxidation state: in a salt it's usually smaller, and in an alloy it also counts how the atoms share the space.", "Our own script averages the atoms' charges, and gives any maximum of the density on a bond between two like atoms of a non-metal or metalloid to those atoms.", "The remaining notes are on the crystal's structure and ground state.", "In a crystal of molecules, the gap in r²SCAN+rVV10 was typically 35 to 45% narrower than by G₀W₀ in our tests."], "structure": {"cell": {"a": 4.408, "b": 8.63, "c": 21.985}, "sites": [["C", "4a", 0.0073, 0.0442, 0.3589], ["C", "4a", 0.0432, 0.8268, 0.1372], ["C", "4a", 0.0672, 0.9505, 0.9519], ["C", "4a", 0.0922, 0.1876, 0.3849], ["C", "4a", 0.1315, 0.9054, 0.3785], ["C", "4a", 0.1537, 0.0937, 0.9255], ["C", "4a", 0.1705, 0.3263, 0.7108], ["C", "4a", 0.1909, 0.8143, 0.9318], ["H", "4a", 0.0997, 0.4509, 0.512], ["H", "4a", 0.0652, 0.7975, 0.3571], ["H", "4a", 0.156, 0.7192, 0.5258], ["H", "4a", 0.0408, 0.3244, 0.9214], ["H", "4a", 0.1183, 0.7045, 0.9508], ["H", "4a", 0.1623, 0.0905, 0.7016], ["H", "4a", 0.2283, 0.5592, 0.7057], ["N", "4a", 0.0304, 0.2274, 0.9473], ["N", "4a", 0.2051, 0.5444, 0.1874], ["N", "4a", 0.2446, 0.8094, 0.1845], ["S", "4a", 0.0203, 0.5049, 0.3892], ["S", "4a", 0.0756, 0.8313, 0.7309]], "relaxed_in": "r²SCAN+rVV10", "starting_structure": "a measured one from the Crystallography Open Database"}, "values": {"mean_charges_e": {"C": 0.22, "H": 0.3, "N": -1.31, "S": 0.01}, "charges_of_unlike_sites_e": {"C1": 0.4, "C2": 0.12, "C3": -0.02, "C4": 0.03, "C5": 0.01, "C6": 0.49, "C7": 0.77, "C8": -0.02, "H1": 0.08, "H2": 0.1, "H3": 0.45, "H4": 0.45, "H5": 0.08, "H6": 0.49, "H7": 0.48, "N1": -1.28, "N2": -1.34, "N3": -1.32}, "mean_basin_volumes_Å3": {"C": 9.4, "H": 4.5, "N": 14.0, "S": 30.0}}, "ground_state": {"method": "r²SCAN+rVV10", "program": "our DFT code", "energy_above_hull_meV_per_atom": 125, "magnetic_order": "none"}, "run_times": {"this_property": ["Our DFT code, r²SCAN+rVV10 single point with Bader charges (80 atoms, 56 k-points): 73 s on 16 vCPUs (Intel Xeon)."]}}